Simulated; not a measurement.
{"formula": "La2ZnAl", "space_group": "P4/mmm", "property": "surface energy and work function", "of": {"face": "(1 1 0)", "termination": "La2ZnAl, with La2ZnAl at 2.65 Å beneath it as cut"}, "method": {"name": "r²SCAN on a slab", "program": "dft"}, "notes": ["The cut breaks 9.8 La–Al (3.29 Å), 9.8 La–La (3.74 Å) and 9.8 La–Zn (3.26 Å) bonds per nm², for the two new faces together.", "The slab is bare and stoichiometric. A learned potential (PET-OMat) chose its cut and starting positions, from which r²SCAN relaxed it."], "caution": "Some of these results are doubtful; see the notes after them.", "values": {"surface_energy_J_per_m2": null, "work_function_eV": null}, "structure": {"cell": {"a": 3.742, "c": 7.75}, "sites": [["La", "2g", 0, 0, 0.2466], ["Zn", "1c", 0.5, 0.5, 0], ["Al", "1d", 0.5, 0.5, 0.5]], "relaxed_in": "r²SCAN", "starting_structure": "a calculated one from the Materials Project", "slab": {"atoms": 24, "thickness_A": 15.9, "surface_cell": {"a": 5.29, "b": 7.75, "gamma": 90.0}}}, "ground_state": {"method": "r²SCAN", "program": "dft", "energy_above_hull_meV_per_atom": 43, "magnetic_order": "none"}, "notes_on_the_results": {"notes": ["More than 3.5 Å below the face, neighbouring atoms move 0.5 Å against each other as the slab relaxes, so it may no longer be a piece of this crystal. So its figures are unreliable, and none is given as a value."], "on_the_method": {"known_error": "None applies, since it gives no value."}}, "run_times": {"this_property": ["The learned potential PET-OMat, first guess at the structure, which DFT may not use (4 atoms): 11 s on 4 vCPUs (AMD EPYC).", "The learned potential PET-OMat, screening and relaxations of candidate slabs, 3 runs (at most 112 atoms): from 30 s (1 face) to 2.5 min (14 faces) on 16 vCPUs, summing to 3.6 min.", "r²SCAN relaxation in a fixed cell, 4 runs (cell with vacuum): from 16 s (16 atoms, 50 k-points, 4 steps) to 72 s (32 atoms, 30 k-points, 5 steps) on 16 vCPUs, summing to 2.7 min.", "r²SCAN relaxation in a fixed cell (8 atoms, 100 k-points, cell with vacuum, 3 steps): 57 s on 4 vCPUs (Intel Xeon).", "r²SCAN single point, 5 runs: from 12 s (8 atoms, 1,080 k-points) to 97 s (16 atoms, 105 k-points, cell with vacuum) on 16 vCPUs, summing to 4.0 min.", "r²SCAN single point, 5 runs: from 24 s (4 atoms, 2,025 k-points) to 77 s (8 atoms, 1,080 k-points) on 4 vCPUs (Intel Xeon), summing to 4.5 min.", "Together these used 3.1 vCPU-hours.", "These runs were for 5 cuts of its faces together."]}}